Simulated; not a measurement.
{"formula": "TiMo5Ge2", "space_group": "P-4m2", "property": "relaxed structure and formation energy", "method": {"name": "r²SCAN", "program": "dft", "known_error": "On alloys and other crystals with few anions or none in our tests, it missed measured formation enthalpies by 0.05 eV per atom and volumes by 1.5% on average. Its competing phases and elements may have used any of our builds. Put on one zero, their energies agreed within 0.13 meV per atom in nine of ten, but about one magnetic run in fifty ended in another state."}, "notes": ["A learned potential took the relaxation's first steps, and DFT finished it. No distortion of lower symmetry was looked for, except any that an order of spins or orbitals brings, so the crystal may be unstable against one.", "The hull is built from a list of measured and predicted phases of these elements, in the same method. Most of those were relaxed by a learned potential and then loosely by DFT, which in a few left the potential's cell as it was.", "In our tests the cohesive energies of 22 transition metals missed by 0.4 eV per atom on average, and a compound carries its elements' errors in proportion.", "The states at the Fermi level are averaged over about 0.1 eV.", "A label such as Mo1 counts that element's sites, in the structure's order.", "The formation energy is relative to ω-Ti (lower in r²SCAN than its usual form), bcc Mo and diamond Ge.", "Our list of phases has no other structure of this formula, so none was compared."], "structure": {"cell": {"a": 4.958, "c": 4.889}, "sites": [["Ti", "1a", 0, 0, 0], ["Mo", "1d", 0, 0, 0.5], ["Mo", "4k", 0.2512, 0.5, 0.253], ["Ge", "2g", 0, 0.5, 0.7561]], "relaxed_in": "r²SCAN", "before_relaxation": {"source": "a guess, made by putting other elements into another crystal's structure, and relaxing or resizing it with learned potentials", "space_group": "P-4m2", "cell": {"a": 4.949, "c": 4.919}, "sites": [["Ti", "1a", 0, 0, 0], ["Mo", "1d", 0, 0, 0.5], ["Mo", "4k", 0.2488, 0.5, 0.2525], ["Ge", "2g", 0, 0.5, 0.7538]]}}, "values": {"formation_energy_eV_per_atom": -0.293, "energy_above_hull_meV_per_atom": 0, "cohesive_energy_eV_per_atom": 5.37, "band_gap_eV": 0.0, "states_at_fermi_level_per_eV_per_atom": 0.45, "unenhanced_sommerfeld_coefficient_mJ_per_K2_per_mol_of_atoms": 1.05, "density_g_per_cm3": 9.3, "volume_Å3_per_atom": 15.02, "magnetic_order": "none", "dimensions_of_bonding": 3, "is_polar": false, "nearest_neighbours_Å": {"Ti–Mo": 2.44, "Mo–Mo": 2.47, "Mo–Ge": 2.73}, "neighbours": {"Ti": "10 Mo (2 at 2.44 and 8 at 3.04 Å, the nearest two 180° apart) and 4 Ge at 2.75 Å", "Mo1": "2 Ti at 2.44 Å (180° apart), 4 Ge at 2.78 Å and 8 Mo at 3.03 Å", "Mo2": "8 Mo (2 at 2.47 to 2.49 and 6 at 2.98 to 3.03 Å), 4 Ge (1 at 2.73, 1 at 2.76 and 2 at 2.77 Å) and 2 Ti at 3.04 Å", "Ge": "10 Mo at 2.73 to 2.78 Å and 2 Ti at 2.75 Å [icosahedron]"}, "lowest_mixture_of_other_formulas": [{"formula": "Mo3Ge", "space_group": "Pm-3n", "share_of_atoms": 0.5, "formation_energy_eV_per_atom": -0.155, "structure_is_from": "the Materials Project"}, {"formula": "TiMoGe", "space_group": "Pnma", "share_of_atoms": 0.375, "formation_energy_eV_per_atom": -0.508, "structure_is_by_analogy": true}, {"formula": "Mo", "share_of_atoms": 0.125}], "energy_above_that_mixture_meV_per_atom": -24}, "notes_on_the_results": {"notes": ["The relaxed crystal is itself among the listed phases, one built by analogy with a form of TiMo₅Ga₂.", "No lower state came from starting with parallel spins."]}, "run_times": {"relaxation_and_ground_state": ["The learned potential PET-MAD, first guess at the structure, which DFT may not use (8 atoms): 14 s on 4 vCPUs (Intel Xeon).", "r²SCAN single point, 5 runs (8 atoms): from 8 s (250 k-points, light settings) to 15 s (686 k-points) on 4 vCPUs (AMD EPYC), summing to 62 s.", "r²SCAN relaxation (8 atoms, 320 k-points, 5 steps): 20 s on 4 vCPUs (Intel Xeon).", "r²SCAN single point with band energies (8 atoms, 360 k-points, bands at 186 k-points): 25 s on 4 vCPUs (Intel Xeon).", "Together these used 8.1 vCPU-minutes."]}}